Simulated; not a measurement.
{"step": "NbCp(CO)4* → NbCp(CO)3* + CO*", "abbreviations": {"Cp": "cyclopentadienyl, C5H5"}, "face": "NbSi₂(10-12)", "about": "Part of a network of reactions for the thermal atomic layer deposition of NbSi2 on itself. The slab was cut from the crystal at rev-vdW-DF2's lattice (a = 4.810, c = 6.607 Å), and is 7.6 Å thick, with its lowest 52% of atoms held and Si outermost. In rev-vdW-DF2 it had the lowest surface energy, by only 1 to 3%, of 24 endings of 6 low-index faces that aren't polar, each in its smallest cell, at chemical potentials midway between those of the film's equilibria with its two neighbouring solids. In rev-vdW-DF2's tests of this slab with Cl, CO and an adatom, a finer k-mesh than the energies' moved an energy of adsorption by up to 0.006 eV (0.5%), a wider cell (where the site was the same) by 0.01 eV (1.0%), and more held layers by 0.03 eV (2.5%), where the percentages are of those energies' mean size.", "method": "Plane-wave PAW DFT in our DFT code. rev-vdW-DF2 made the structures and vibrations, from starts that learned potentials proposed, and r²SCAN+rVV10, optB88-vdW and RPBE are single points on those structures. optB88-vdW is close kin to rev-vdW-DF2, so their agreement shows little, and RPBE has no dispersion, so it binds large fragments too weakly. A star marks what is adsorbed. Each fragment is alone in its cell on a clean face, where a film that grows is crowded and rough. Energies are electronic, with no zero-point energy unless they say so. The slab is Nb36Si80, with its lowest 60 atoms held, in a cell of 2.05 nm² by 25 Å, with a dipole correction. Its k-mesh is 2×2 shifted for structures and 2×2 shifted for energies, which are extrapolated from a Gaussian smearing of 0.2 eV. Each energy had a search for lower electronic states. rev-vdW-DF2's also tested for a magnet, and the other methods have spin only where it found one. Wavenumbers are with the slab held still, so by the reduced mass the stretch of a bond to one of its atoms is too low, by up to about half where that atom is much the lighter. Reactants and products are each at their lowest found, and apart, from runs that aren't among those timed here. For a metal complex that any cycle doses, a whole silane, H2, O2, O3 and N2O, that is only among the forms in which it lands from the gas. Free molecules and solids were relaxed in rev-vdW-DF2 too, in cells and meshes of their own, and each method has one cutoff for them and the slab. Atoms count as bonded within 1.22 times the sum of their covalent radii plus 0.1 Å, and hollows of different stacking aren't told apart.", "search": "The learned potential PET-MAD began 18 scans and 40 guesses with the bonds half made, and refined the lowest, which it also tried at 24 other places. Another learned potential climbed from 32 copies of the lowest tops. A second search began from a low pose of NbCp(CO)4* that DFT had relaxed. DFT tried 6 of the lowest paths, and a lower one may exist. Moves between sites and conformers are taken to be faster than the step. One calculator jumped between all these structures, which is the likely cause of any warning on its trajectory's energy.", "known_errors": ["Against 15 barriers of small molecules on Ru, Rh, Ir and NiAl, derived from measurements (three are those of functionals that match molecular beams, one of them RPBE), the mean absolute error was 0.41 eV (46% of the mean size) in rev-vdW-DF2, 0.50 (55%) in r²SCAN+rVV10, 0.35 (39%) in optB88-vdW and 0.16 (18%) in RPBE. On average rev-vdW-DF2 put the 7 from the gas 0.56 eV (77%) too low, the 5 splittings on the surface 0.29 eV (31%) too low and the 3 recombinations 0.28 eV (22%) too high. In rev-vdW-DF2, 29 differences between them of over 0.2 eV (0.87 on average) were 58% off, and 86% had the right sign. So rev-vdW-DF2 missed our pass mark (0.2 eV and 25%, with differences under 50% off and 85% right in sign). RPBE met it. Trends between faces are barely tested. No measured case had a halogen, a precursor or a large ligand, or was on Mo or a silicide.", "In all 26 whole reactions that were checked against tabulated enthalpies (of metal halides, carbonyls and RuO₄), all four methods put the way from the gaseous precursor to the film too far uphill, by a mean 1.6 to 1.9 eV a molecule (47% to 57% of the mean size). Their spread doesn't show this error, and how it's shared among the steps is unknown.", "A random 162 steps were searched again on PET-MAD alone, about three times as hard and from another seed. In rev-vdW-DF2 its top was over 0.1 eV lower (about 14% of a typical barrier) in 24, and that much higher in 11. Only 10 of the lower ones were converged saddles that lead to the products, and those were at most 0.5 eV lower.", "As a test of the program alone, VASP made r²SCAN+rVV10 single points on the same structures for 1099 steps of smaller fragments without spin. Its barriers differed from our DFT code's by a mean 0.004 eV (0.6% of their mean size), and by at most 0.03."], "outcome": "The top is a saddle that was converged on DFT's forces, with a negative curvature along its mode. DFT relaxations from its two sides gave the structures before and after it. Those could stop at 0.05 eV/Å, so either may be a shelf and no true minimum.", "top_above_the_reactants_eV": {"rev-vdW-DF2": 0.34, "r²SCAN+rVV10": 0.41, "optB88-vdW": 0.34, "RPBE": 0.34, "range": "0.07 eV, 20% of their mean size (0.07 eV without RPBE)"}, "top_above_the_free_molecule_eV": {"rev-vdW-DF2": -1.25, "r²SCAN+rVV10": -1.33, "optB88-vdW": -1.16, "RPBE": 0.92, "range": "2.25 eV, 193% of their mean size (0.17 eV without RPBE)", "signs": "differ, but only by RPBE's"}, "reaction_energy_eV": {"rev-vdW-DF2": -1.4, "r²SCAN+rVV10": -1.46, "optB88-vdW": -1.44, "RPBE": -1.5, "range": "0.10 eV, 7% of their mean size (0.06 eV without RPBE)", "signs": "agree"}, "rates": {"about": "By transition-state theory, at kT/h over the highest in free energy of the top and the two sides, with no tunnelling, diffusion or count of equivalent paths. Where two fragments meet, a constant is per site, and is to be multiplied by both coverages. The adsorbate's atoms vibrate harmonically on a rigid slab, with imaginary modes and those under 50 cm⁻¹ raised to that, which understates the entropy of what is loosely bound.", "°C": [200, 300, 400], "forward": {"rev-vdW-DF2_zero_point_change_to_the_top_eV": -0.03, "rev-vdW-DF2_prefactor_over_the_top_at_300_°C_per_s": "8.4e+12", "log10_rate_constant_per_s": {"rev-vdW-DF2": [9.6, 10.2, 10.7], "r²SCAN+rVV10": [8.8, 9.6, 10.1], "optB88-vdW": [9.7, 10.3, 10.7], "RPBE": [9.6, 10.2, 10.7], "range": [0.9, 0.7, 0.6], "range_without_RPBE": [0.9, 0.7, 0.6]}}, "backward": {"rev-vdW-DF2_zero_point_change_to_the_top_eV": -0.05, "rev-vdW-DF2_prefactor_over_the_top_at_300_°C_per_s": "4.0e+12", "log10_rate_constant_per_s": {"rev-vdW-DF2": [-5.4, -2.2, 0.0], "r²SCAN+rVV10": [-6.8, -3.4, -0.9], "optB88-vdW": [-5.8, -2.6, -0.3], "RPBE": [-6.5, -3.1, -0.8], "range": [1.4, 1.2, 0.9], "range_without_RPBE": [1.4, 1.2, 0.9]}}, "from_the_gas": {"about": "Of an ideal gas that is trapped at every collision, and then either leaves or takes this step, on 15 sites a nm².", "collisions_per_site_and_s_at_10_Pa": [4900.0, 4500.0, 4100.0], "log10_chance_per_collision": {"rev-vdW-DF2": [0.0, 0.0, 0.0], "r²SCAN+rVV10": [0.0, 0.0, 0.0], "optB88-vdW": [0.0, 0.0, 0.0], "RPBE": [-16.5, -14.7, -13.5], "range": [16.5, 14.7, 13.5], "range_without_RPBE": [0.0, 0.0, 0.0]}}}, "in_rev-vdW-DF2": {"apart": {"NbCp(CO)4*": "Nb to 1 Nb and 2 Si; C to 1 Nb and 1 Si; O to 1 Nb (×2); C to 2 Nb", "NbCp(CO)3*": "Nb to 1 Nb and 3 Si; C to 2 Nb and 1 Si; O to 1 Nb", "CO*": "C to 1 Nb"}, "along_the_path": {"before": {"eV_against_the_top_on_the_structures_mesh": -0.34, "parting_Nb1–C16_Å": 2.3, "bonded": "Nb to 1 Nb and 2 Si; C to 1 Nb and 1 Si; O to 1 Nb (×2); C to 2 Nb"}, "top": {"eV_against_the_top_on_the_structures_mesh": 0.0, "parting_Nb1–C16_Å": 2.87, "bonded": "Nb to 1 Nb and 2 Si; C to 1 Nb and 1 Si; C to 2 Nb; O to 1 Nb"}, "after": {"eV_against_the_top_on_the_structures_mesh": -1.52, "parting_Nb1–C16_Å": 4.3, "bonded": "Nb to 1 Nb and 2 Si; C to 1 Nb; C to 2 Nb and 1 Si; O to 1 Nb"}}, "at_the_top": {"bonds_to_the_slab_Å": {"Nb1–Si(s)": [2.74, 2.97], "Nb1–Nb(s)": [3.17], "C16–Si(s)": [1.91], "C16–Nb(s)": [2.28], "C18–Nb(s)": [2.1, 2.48], "O19–Nb(s)": [2.32]}, "own_bonds_Å": {"Nb1–C2": 2.44, "Nb1–C4": 2.4, "C2–C4": 1.43, "Nb1–C6": 2.38, "C4–C6": 1.43, "Nb1–C8": 2.4, "C6–C8": 1.43, "Nb1–C10": 2.45, "C2–C10": 1.42, "C8–C10": 1.42, "Nb1–C12": 2.09, "C12–O13": 1.15, "Nb1–C14": 2.07, "C14–O15": 1.16, "C16–O17": 1.21, "Nb1–C18": 2.45, "C18–O19": 1.26}, "bader_charge_e": -1.45, "bader_charges_e": {"Nb1": 1.5, "C2": -0.11, "C4": -0.13, "C6": -0.14, "C8": -0.15, "C10": -0.12, "C12": 0.82, "O13": -1.1, "C14": 0.74, "O15": -1.12, "C16": 0.08, "O17": -1.06, "C18": 0.11, "O19": -1.14}, "work_function_eV": {"clean": 4.98, "with_it": 4.58}, "d_band_centre_of_the_bonded_atoms_when_clean_eV": 0.63, "largest_move_of_a_slab_atom_Å": 0.23, "wavenumbers_cm-1": "163i 46 51 60 68 78 93 101 105 124 149 156 173 214 256 274 309 321 337 348 363 382 392 413 427 436 447 477 513 591 598 785 813 822 826 832 880 918 995 1000 1045 1050 1113 1243 1346 1358 1359 1414 1415 1597 1917 1972 3126 3132 3139 3148 3158", "structure_Å": "Nb1 0.00 0.00 1.91; C2 -1.21 -0.54 3.97; H3 -0.86 -1.29 4.67; C4 -0.85 0.84 3.99; H5 -0.19 1.32 4.71; C6 -1.56 1.49 2.92; H7 -1.53 2.55 2.69; C8 -2.33 0.50 2.25; H9 -2.98 0.67 1.40; C10 -2.11 -0.75 2.90; H11 -2.56 -1.70 2.62; C12 1.22 -1.32 2.99; O13 1.83 -2.04 3.65; C14 1.29 1.58 2.29; O15 1.95 2.48 2.60; C16 2.76 -0.24 1.14; O17 3.61 -0.13 1.99; C18 -0.50 -2.05 0.68; O19 -0.45 -3.18 1.24; Nb(s) -0.60 -0.89 -1.07; Si(s) 0.22 1.60 -0.30; Si(s) 1.78 -1.39 -0.02; Nb(s) 4.04 -0.12 -0.74; Nb(s) 0.75 -3.73 -0.67"}}, "notes": ["Whatever has over nine atoms other than H is in a wider cell than the rest. Each energy is taken against its own cell's clean slab.", "In RPBE the reactant lies above the free molecule at this structure, so that method's rates here mean little."], "notes_on_the_results": {"doubts": ["NbCp(CO)3* moves an atom of the slab by 1.4 Å, so it doesn't simply lie on the face as that was cut."]}, "run_times": ["a search for a fragment's poses with the learned potential PET-MAD (135 atoms): 2,219 s on 16 vCPUs (Intel Xeon).", "a search for a step's saddles with the learned potential PET-MAD, 2 runs (135 atoms): 1,532 to 2,507 s each on 16 vCPUs (AMD EPYC).", "rev-vdW-DF2 search for a saddle and its ends in our DFT code, with the learned potential PET-MAD choosing the steps, 3 runs (135 atoms): 698 to 3,856 s each on 16 vCPUs (AMD EPYC).", "rev-vdW-DF2 relaxation of a slab in our DFT code (116 atoms): 73 s on 16 vCPUs (AMD EPYC).", "rev-vdW-DF2 single point on a slab in our DFT code, with a search for lower electronic states, 3 runs (116 to 135 atoms): 48 to 361 s each on 16 vCPUs (AMD EPYC, Intel Xeon).", "r²SCAN+rVV10 single point on a slab in our DFT code, with a search for lower electronic states, 2 runs (116 to 135 atoms): 156 to 586 s each on 16 vCPUs (AMD EPYC, Intel Xeon).", "optB88-vdW single point on a slab in our DFT code, with a search for lower electronic states, 2 runs (116 to 135 atoms): 54 to 169 s each on 16 vCPUs (AMD EPYC, Intel Xeon).", "RPBE single point on a slab in our DFT code, with a search for lower electronic states, 2 runs (116 to 135 atoms): 42 to 43 s each on 16 vCPUs (AMD EPYC).", "searches for saddles and their ends with a learned potential, and not DFT (135 atoms): 43 s on one shared H100.", "rev-vdW-DF2 force constants of an adsorbate by finite differences in our DFT code, 4 runs (135 atoms): 672 to 1,666 s each on 16 vCPUs (AMD EPYC, Intel Xeon)."]}